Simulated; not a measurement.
{"formula": "Ni3S2", "space_group": "R32", "property": "sound speeds, the Debye temperature, and rough estimates of the thermal conductivity", "method": {"name": "Christoffel's equation for sound, starting from the crystal as relaxed in vdW-DF3-opt2", "program": "VASP 6.6.1", "run_in": "vdW-DF3-opt2", "by_quantity": ["Debye temperature, longitudinal speed of sound, transverse speed of sound: vdW-DF3-opt2, from the elastic constants"], "in_general": "The elastic constants, from strained cells in the ground state's own method, give the speeds and the Debye temperature. Cahill's model gives the conductivity of a glass, and Slack's formula a rough one for the crystal, with no scattering calculated and the anharmonicity guessed from Poisson's ratio. In our test on 51 measured crystals, with r²SCAN's elastic constants, Slack's was typically off by a factor of 2.6, either way. The ground state's own program gives the stresses. Our own scripts fit the elastic constants to them, and apply the published formulas."}, "values": {"longitudinal_sound_speed_of_a_polycrystal_in_km/s": 5.94, "shear_sound_speed_of_a_polycrystal_in_km/s": 3.09, "Debye_mean_of_the_sound_speeds_in_km/s": 3.44, "highest_sound_speed_in_any_direction_in_km/s": 6.13, "lowest_sound_speed_in_any_direction_in_km/s": 2.81, "acoustic_impedance_of_a_polycrystal_in_MRayl": 35.9, "Debye_temperature_from_the_elastic_constants_in_K": 434, "least_lattice_thermal_conductivity_at_300_K_by_Cahill's_model_in_W/(m_K)": 1.04, "lattice_thermal_conductivity_at_300_K_by_Slack's_formula_in_W/(m_K)": null}, "structure": {"cell": {"a": 5.694, "c": 7.054}, "sites": [["Ni", "9d", 0.745, 0, 0], ["S", "6c", 0, 0, 0.248]], "relaxed_in": "vdW-DF3-opt2", "starting_structure": "a measured one from the Crystallography Open Database"}, "notes_on_the_results": {"notes": ["Sound, from the elastic constants by VASP's vdW-DF3-opt2: in a polycrystal 5.94 km/s lengthwise and 3.09 in shear, from a bulk modulus of 136 GPa, a shear modulus of 57.6 GPa and a density of 6.04 g/cm³. Its acoustic impedance is 35.9 MRayl.", "The three waves' speeds in km/s are 6.12, 3.10 and 2.81 along a; 6.13, 2.98 and 2.98 along c. Over all directions they range from 2.81 to 6.13.", "Debye temperature: 434 K, from a mean speed of 3.44 km/s, which is over the single crystal's directions and weights the slowest waves most.", "Cahill's model gives 1.04 W/(m K) at 300 K for the conductivity that its lattice would have as a glass, which is roughly the least that it could have.", "In vdW-DF3-opt2 it is a metal, whose electrons carry and scatter heat, so Slack's estimate is left out."]}, "run_times": {"this_calculation": ["The learned potential PET-OMat, finite-difference Hessian to precondition DFT's relaxation, 4 runs (5 atoms): 11 to 12 s each on 4 vCPUs (Intel Xeon), summing to 46 s.", "VASP, vdW-DF3-opt2 relaxation in a fixed cell for the elastic constants, 4 runs (5 atoms, 17×17×17 k-mesh, 3 steps): 24 to 36 min each on 16 vCPUs (AMD EPYC), summing to 1.9 h.", "Together these used 30 vCPU-hours."]}}